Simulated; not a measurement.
{"formula": "SrAlSi5O2N7", "space_group": "P1", "property": "Seebeck coefficient against doping and temperature", "of": {"carriers": "holes"}, "method": {"name": "Boltzmann equation at a constant relaxation time, on HSE06's bands with spin–orbit coupling, as our own script fitted them to its levels and r²SCAN's", "program": "The DFT code and BoltzTraP2 26.3.1", "known_error": "In our only tests with gaps over 1 eV in r²SCAN, on three oxides and TiCoSb, whose gaps reach 2.2 eV, it fell short of all 14 measured coefficients, typically by a third."}, "notes": ["BoltzTraP2 interpolated the bands from 293 k-points that symmetry leaves distinct, and misses further points near the edges by about 1 meV.", "Each mass is that of one parabolic band with as many holes and the same conductivity or Seebeck coefficient.", "The values without an axis are for grains of all orientations side by side. In so low a symmetry the axes are the conductivity's principal ones, which are found anew at each doping and temperature.", "While one sign of carrier conducts, the coefficient depends on how the relaxation time changes with energy, and not on its length. The second set of values has scattering in proportion to the density of states, which in doped crystals missed measurements by more, nearly always falling short, and sometimes had the wrong sign.", "The highest power factor is sought among the dopings of 10¹⁷ to 10²¹ per cm³ that give the coefficient the carriers' own sign, and leave the Fermi level within 0.5 eV of the gap.", "Doping only moves the Fermi level in the static crystal's bands, which is crude at 10²¹ per cm³. Phonon drag and polarons are left out, and whether the crystal can be so doped or so heated isn't calculated.", "The remaining notes are on the crystal's structure and ground state.", "The gap in r²SCAN is typically 20 to 30% too narrow, by our tests."], "values": {"net_doping_per_cm3": [1e+18, 1e+19, 1e+20, 1e+21], "seebeck_coefficient_microvolt_per_K": {"300 K": [598, 401, 211, 69], "600 K": [690, 492, 296, 119], "900 K": [738, 540, 343, 154]}, "seebeck_coefficient_with_scattering_by_density_of_states_microvolt_per_K": {"300 K": [540, 343, 158, 18], "600 K": [626, 428, 233, 55], "900 K": [678, 480, 282, 94]}, "seebeck_coefficient_by_axis_microvolt_per_K": {"best conducting": {"300 K": [596, 398, 208, 70], "600 K": [685, 487, 291, 124], "900 K": [741, 543, 346, 155]}, "second": {"300 K": [600, 402, 213, 69], "600 K": [695, 497, 302, 115], "900 K": [738, 539, 342, 155]}, "third": {"300 K": [602, 405, 214, 66], "600 K": [689, 491, 294, 112], "900 K": [732, 534, 336, 143]}}, "conductivity_over_relaxation_time_1e18_per_ohm_m_s": {"300 K": [0.014, 0.14, 1.3, 11], "600 K": [0.011, 0.11, 1.1, 8.7], "900 K": [0.0083, 0.082, 0.81, 6.7]}, "conductivity_over_relaxation_time_by_axis_1e18_per_ohm_m_s": {"best conducting": {"300 K": [0.019, 0.19, 1.8, 14], "600 K": [0.015, 0.15, 1.4, 12], "900 K": [0.011, 0.11, 1.1, 9.0]}, "second": {"300 K": [0.017, 0.17, 1.7, 14], "600 K": [0.014, 0.14, 1.4, 11], "900 K": [0.011, 0.11, 1.1, 8.7]}, "third": {"300 K": [0.0051, 0.051, 0.51, 4.3], "600 K": [0.0042, 0.042, 0.41, 3.3], "900 K": [0.0031, 0.031, 0.3, 2.5]}}, "fermi_level_below_the_valence_band_top_eV": {"300 K": [-0.12, -0.05, 0.01, 0.14], "600 K": [-0.29, -0.17, -0.05, 0.11], "900 K": [-0.5, -0.32, -0.14, 0.06]}, "conductivity_mass_in_electron_masses": {"300 K": [2.1, 2.1, 2.1, 2.6], "600 K": [2.5, 2.6, 2.6, 3.2], "900 K": [3.4, 3.4, 3.5, 4.2]}, "seebeck_mass_in_electron_masses": {"300 K": [2.3, 2.3, 2.3, 2.4], "600 K": [2.3, 2.3, 2.3, 2.2], "900 K": [2.2, 2.2, 2.2, 2.1]}, "highest_power_factor_over_relaxation_time_1e10_W_per_m_K2_s": {"300 K": 6.7, "600 K": 14, "900 K": 16}, "doping_at_that_power_factor_per_cm3": {"300 K": 3e+20, "600 K": 5e+20, "900 K": 7e+20}, "seebeck_coefficient_at_that_power_factor_microvolt_per_K": {"300 K": 139, "600 K": 168, "900 K": 184}, "gap_of_these_bands_eV": 4.75}, "structure": {"cell": {"a": 4.897, "b": 6.782, "c": 6.814, "alpha": 74.94, "beta": 69.41, "gamma": 68.91}, "sites": [["Sr", "1a", 0, 0, 0], ["Al", "1a", 0.5637, 0.4952, 0.1316], ["Si", "1a", 0.065, 0.2982, 0.3182], ["Si", "1a", 0.2277, 0.8231, 0.4648], ["Si", "1a", 0.2449, 0.4329, 0.8385], ["Si", "1a", 0.5581, 0.1079, 0.518], ["Si", "1a", 0.7322, 0.624, 0.6439], ["O", "1a", 0.3531, 0.7394, 0.2334], ["O", "1a", 0.8157, 0.4651, 0.4758], ["N", "1a", 0.0548, 0.651, 0.6694], ["N", "1a", 0.3768, 0.193, 0.754], ["N", "1a", 0.4328, 0.2638, 0.3018], ["N", "1a", 0.5072, 0.5268, 0.8728], ["N", "1a", 0.5132, 0.8595, 0.5328], ["N", "1a", 0.958, 0.0652, 0.4276], ["N", "1a", 0.9814, 0.4039, 0.0828]], "relaxed_in": "r²SCAN", "starting_structure": "a calculated one from the Materials Project"}, "ground_state": {"method": "r²SCAN", "program": "dft", "energy_above_hull_meV_per_atom": 21, "magnetic_order": "none"}, "notes_on_the_results": {"notes": ["The bands are r²SCAN's, corrected by a fit to HSE06's own levels at 50 k-points. Near the edges the fit misses a point that is left out of it by about 3 meV, on average.", "The bands have a gap of 4.75 eV, against a gap of 3.97 eV in r²SCAN with spin–orbit coupling.", "Within 0.3 eV of their top, the valence bands have maxima at the zone-boundary point k = (0, 0.5, 0.5) (one valley). Here k is in the reciprocal axes of the conventional cell. Valleys with a barrier of under 15 meV between them count as one."]}, "run_times": {"this_property": ["r²SCAN+SOC single point with band energies, 5 runs (16 atoms, 60 k-points): from 22 s (bands at 32 k-points) to 64 s (bands at 90 k-points) on 16 vCPUs, summing to 3.4 min.", "Gaussian-process model of a hybrid's correction to the bands, 3 runs: 2 to 3 s each on 4 vCPUs (Intel Xeon), summing to 7 s.", "HSE06+SOC single point with band energies, 2 runs (16 atoms, 36 k-points, light settings): 96 s (bands at 13 k-points) and 2.0 min (bands at 18 k-points) on 16 vCPUs (AMD EPYC).", "BoltzTraP2, band interpolation and Boltzmann transport (16 atoms, 10 bands, 293 irreducible k-points): 8 s on 4 vCPUs (Intel Xeon).", "BoltzTraP2, band interpolation and search for valleys (16 atoms, 10 bands, 293 irreducible k-points): 4 s on 4 vCPUs (Intel Xeon).", "Together these used 1.9 vCPU-hours."]}}